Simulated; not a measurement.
{"formula": "RbKCoO3", "space_group": "P2_1/m", "property": "electric field gradients and quadrupole couplings", "method": {"name": "r²SCAN+U (U = 2.3 eV on Co)", "program": "dft", "known_error": "In our tests on 74 crystals, none a known magnet or with a U, 83 quadrupole couplings lay typically 10% from the measured ones, but small ones can be far off, and in four salts with nearly degenerate d orbitals Fe's Mössbauer splittings were mostly 1.6 to 3 times too large."}, "notes": ["The gradients are for atoms at rest. Vzz is the tensor's principal value of largest size. A coupling is the size of eQVzz/h, for the isotope's tabulated quadrupole moment Q (Stone, IAEA, INDC(NDS)-0833, 2021). A site's number counts its element's sites in the structure's order.", "The gradients are those of the magnetic state, whose order, uneven filling of the orbitals or slight distortion can give a site a gradient or an asymmetry that the structure's symmetry forbids. Where it makes a site's atoms differ, the largest is given. An NQR line leaves out the hyperfine field of that order, which would split it.", "The remaining notes are on the crystal's structure and ground state.", "In our tests on oxides, the gap in r²SCAN with a U missed measured ones by 0.5 eV on average, and was about as often too wide as too narrow.", "r²SCAN+U can choose the wrong magnetic order, or give one to a crystal that really has none."], "caution": "The crystal's structure or ground state is in some doubt; see the notes after the results.", "structure": {"cell": {"a": 6.035, "b": 5.337, "c": 6.212, "beta": 109.13}, "sites": [["Rb", "2e", 0.1857, 0.25, 0.0046], ["K", "2e", 0.5123, 0.25, 0.6858], ["Co", "2e", 0.9295, 0.25, 0.4219], ["O", "2e", 0.6967, 0.25, 0.1562], ["O", "4f", 0.1393, 0.0004, 0.3978]], "relaxed_in": "r²SCAN+U (U = 2.3 eV on Co)", "starting_structure": "a calculated one from the Alexandria database"}, "values": {"sites": {"Rb": {"Vzz_1e21_V_per_m2": -3.0, "asymmetry": 0.44, "isotope": "87Rb", "quadrupole_coupling_size_MHz": 9.67, "highest_NQR_line_MHz": 4.99}, "K": {"Vzz_1e21_V_per_m2": -2.56, "asymmetry": 0.14, "isotope": "39K", "quadrupole_coupling_size_MHz": 3.73, "highest_NQR_line_MHz": 1.87}, "Co": {"Vzz_1e21_V_per_m2": 7.45, "asymmetry": 0.14, "Vzz_axis": "towards a neighbouring O", "isotope": "59Co", "quadrupole_coupling_size_MHz": 75.7, "highest_NQR_line_MHz": 16.2}, "O1": {"Vzz_1e21_V_per_m2": 3.15, "asymmetry": 0.36, "isotope": "17O", "quadrupole_coupling_size_MHz": 1.95, "highest_NQR_line_MHz": 0.57}, "O2": {"Vzz_1e21_V_per_m2": -6.99, "asymmetry": 0.43, "isotope": "17O", "quadrupole_coupling_size_MHz": 4.33, "highest_NQR_line_MHz": 1.25}}}, "ground_state": {"method": "r²SCAN+U", "program": "dft", "energy_above_hull_meV_per_atom": 39, "magnetic_order": "antiferromagnetic"}, "notes_on_the_results": {"notes": ["By Löwdin's projections, Co's d orbitals hold 7.03 electrons, and dxy + dx²−y² − (dxz + dyz)/2 − dz² is +0.25, with z along the axis of Vzz. These counts move charge from anions to cations, so they compare only between sites with like neighbours, and to about 0.03 electron. A positive imbalance makes Vzz more positive, but uneven p orbitals, which aren't counted, often outweigh it.", "The remaining notes are on the crystal's structure and ground state.", "The electrons with a U may settle in several states, and this is the lowest that a search found in this cell."]}, "run_times": {"this_property": ["r²SCAN+U single point with electric field gradients (12 atoms, 216 k-points, spin-polarised): 39 s on 16 vCPUs (Intel Xeon).", "r²SCAN+U single point (12 atoms, 216 k-points, spin-polarised): 50 s on 16 vCPUs (Intel Xeon).", "Together these used 24 vCPU-minutes."]}}